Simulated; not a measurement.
{"formula": "Ca6Ag3Sn5", "space_group": "Cm", "property": "relaxed structure and formation energy", "method": {"name": "r²SCAN", "program": "dft", "known_error": "On alloys and other crystals with few anions or none in our tests, it missed measured formation enthalpies by 0.05 eV per atom and volumes by 1.5% on average. Its competing phases and elements may have used any of our builds. Put on one zero, their energies agreed within 0.13 meV per atom in nine of ten, but about one magnetic run in fifty ended in another state."}, "notes": ["A learned potential took the relaxation's first steps, and DFT finished it. No distortion of lower symmetry was looked for, except any that an order of spins or orbitals brings, so the crystal may be unstable against one.", "The values with spin–orbit coupling rest on a further run, with no atom moved. All the others leave it out.", "The hull is built from a list of measured and predicted phases of these elements, in the same method. Most of those were relaxed by a learned potential and then loosely by DFT, which in a few left the potential's cell as it was.", "In our tests the cohesive energies of 22 transition metals missed by 0.4 eV per atom on average, and a compound carries its elements' errors in proportion.", "The states at the Fermi level are averaged over about 0.1 eV.", "A label such as Ca1 counts that element's sites, in the structure's order.", "The formation energy is relative to fcc Ca, fcc Ag and grey Sn.", "Our list of phases has no other structure of this formula, so none was compared.", "r²SCAN puts grey tin, the reference for Sn, about 0.1 eV per atom too far below white tin, the metal (against the real difference in Mehl et al., arXiv:2010.07168). So a metal's formation energy can be about 0.1 eV too high for each Sn atom, as our fit to measured intermetallics also finds, with a wide scatter. That changes its energy above the hull only where elemental Sn is a competing phase."], "structure": {"cell": {"a": 11.368, "b": 4.729, "c": 15.257, "beta": 109.58}, "sites": [["Ca", "2a", 0, 0, 0], ["Ca", "2a", 0.0566, 0, 0.5299], ["Ca", "2a", 0.1355, 0, 0.3076], ["Ca", "2a", 0.1962, 0, 0.8401], ["Ca", "2a", 0.3384, 0, 0.157], ["Ca", "2a", 0.8596, 0, 0.6872], ["Ag", "2a", 0.3526, 0, 0.5299], ["Ag", "2a", 0.4688, 0, 0.3764], ["Ag", "2a", 0.8384, 0, 0.3158], ["Sn", "2a", 0.4812, 0, 0.8425], ["Sn", "2a", 0.5731, 0, 0.6846], ["Sn", "2a", 0.6251, 0, 0.1544], ["Sn", "2a", 0.7135, 0, 0.997], ["Sn", "2a", 0.7297, 0, 0.4633]], "relaxed_in": "r²SCAN", "before_relaxation": {"source": "a guess, made by putting other elements into another crystal's structure, and relaxing or resizing it with learned potentials", "space_group": "Cm", "cell": {"a": 11.329, "b": 4.73, "c": 15.289, "beta": 109.08}, "sites": [["Ca", "2a", 0, 0, 0], ["Ca", "2a", 0.0567, 0, 0.5319], ["Ca", "2a", 0.1337, 0, 0.3069], ["Ca", "2a", 0.1956, 0, 0.8396], ["Ca", "2a", 0.3364, 0, 0.1545], ["Ca", "2a", 0.8609, 0, 0.6896], ["Ag", "2a", 0.3519, 0, 0.5322], ["Ag", "2a", 0.4702, 0, 0.3769], ["Ag", "2a", 0.8343, 0, 0.3153], ["Sn", "2a", 0.4809, 0, 0.8436], ["Sn", "2a", 0.5734, 0, 0.6859], ["Sn", "2a", 0.6247, 0, 0.1535], ["Sn", "2a", 0.7146, 0, 0.996], ["Sn", "2a", 0.7305, 0, 0.4644]]}}, "values": {"formation_energy_eV_per_atom": -0.618, "energy_above_hull_meV_per_atom": 17, "cohesive_energy_eV_per_atom": 3.29, "band_gap_eV": 0.0, "states_at_fermi_level_per_eV_per_atom": 0.39, "unenhanced_sommerfeld_coefficient_mJ_per_K2_per_mol_of_atoms": 0.92, "density_g_per_cm3": 4.98, "volume_Å3_per_atom": 27.6, "magnetic_order": "none", "formation_energy_with_spin_orbit_eV_per_atom": -0.62, "band_gap_with_spin_orbit_eV": 0.0, "states_at_fermi_level_with_spin_orbit_per_eV_per_atom": 0.39, "dimensions_of_bonding": 3, "is_polar": true, "nearest_neighbours_Å": {"Ag–Sn": 2.76, "Ag–Ag": 2.78, "Sn–Sn": 2.89, "Ca–Ag": 3.17, "Ca–Sn": 3.23}, "neighbours": {"Ca1 and Ca4": "7 Sn at 3.23 to 3.41 Å and 2 Ca at 3.76 to 3.82 Å", "Ca2": "6 Ag at 3.24 to 3.38 Å, 5 Sn (2 at 3.30, 2 at 3.44 and 1 at 3.51 Å) and 2 Ca at 3.79 Å", "Ca3": "4 Sn (2 at 3.27 and 2 at 3.30 Å), 7 Ag at 3.28 to 3.58 Å and 2 Ca at 3.76 and 3.79 Å", "Ca5": "3 Ag (1 at 3.17 and 2 at 3.39 Å), 5 Sn (1 at 3.27, 2 at 3.35 and 2 at 3.38 Å) and 2 Ca at 3.76 and 3.79 Å", "Ca6": "6 Sn at 3.23 to 3.40 Å, 2 Ag at 3.35 Å and 2 Ca at 3.76 and 3.79 Å", "Ag1": "3 Sn (2 at 2.76 and 1 at 2.81 Å), 1 Ag at 3.05 Å and 6 Ca at 3.31 to 3.46 Å", "Ag2": "3 Ag (2 at 2.78 and 1 at 3.05 Å), 1 Sn at 2.81 Å and 6 Ca at 3.17 to 3.58 Å", "Ag3": "2 Ag at 2.78 Å, 2 Sn at 2.82 and 2.91 Å and 6 Ca at 3.28 to 3.42 Å", "Sn1 and Sn4": "2 Sn at 2.89 to 2.93 Å (101 to 102° apart) and 7 Ca at 3.23 to 3.41 Å", "Sn2 and Sn3": "1 Ag at 2.81 to 2.82 Å, 1 Sn at 2.90 to 2.93 Å and 7 Ca at 3.24 to 3.40 Å", "Sn5": "4 Ag (2 at 2.76, 1 at 2.81 and 1 at 2.91 Å) and 6 Ca at 3.23 to 3.51 Å"}, "lowest_mixture_of_other_formulas": [{"formula": "CaAgSn", "space_group": "P-6m2", "share_of_atoms": 0.536, "formation_energy_eV_per_atom": -0.564, "structure_is_by_analogy": true}, {"formula": "Ca3AgSn3", "space_group": "C2/m", "share_of_atoms": 0.25, "formation_energy_eV_per_atom": -0.672, "structure_is_from": "Alexandria"}, {"formula": "Ca2Sn", "space_group": "Pnma", "share_of_atoms": 0.214, "formation_energy_eV_per_atom": -0.766, "structure_is_from": "the Materials Project"}], "energy_above_that_mixture_meV_per_atom": 17}, "notes_on_the_results": {"notes": ["The relaxed crystal is itself among the listed phases, one built by analogy with a form of Ca₆Ag₃Ge₅.", "No moments survive from a start with parallel spins."]}, "run_times": {"relaxation_and_ground_state": ["The learned potential PET-MAD, first guess at the structure, which DFT may not use (14 atoms): 17 s on 4 vCPUs (AMD EPYC).", "r²SCAN single point (14 atoms, 30 k-points, spin-polarised): 53 s on 4 vCPUs (Intel Xeon).", "r²SCAN single point, 3 runs (14 atoms): from 17 s (108 k-points, light settings) to 51 s (288 k-points) on 16 vCPUs (Intel Xeon), summing to 90 s.", "r²SCAN relaxation (14 atoms, 120 k-points, 5 steps): 48 s on 16 vCPUs (Intel Xeon).", "r²SCAN single point with band energies (14 atoms, 144 k-points, bands at 178 k-points): 1.8 min on 16 vCPUs (Intel Xeon).", "r²SCAN single point with density of states (14 atoms, 54 k-points, 432-point k-mesh for the density of states): 67 s on 16 vCPUs (Intel Xeon).", "r²SCAN+SOC single point with density of states (14 atoms, 54 k-points, 432-point k-mesh for the density of states): 4.6 min on 16 vCPUs (Intel Xeon).", "Together these used 2.7 vCPU-hours."]}}